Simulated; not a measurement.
{"formula": "CaCu2ZnSi", "space_group": "Imm2", "property": "Bader charges", "method": {"name": "r²SCAN, with Bader's analysis of the density", "program": "our DFT code", "known_error": "In our tests on over 100 crystals, our DFT code's and VASP's mean charges of an element differed by 0.01 e in the median, and by about 0.3 e at most, in perchlorates, where our DFT code's match a calculation with all the electrons."}, "notes": ["Sites are numbered by element in the order of the structure's list, and are given only where an element's atoms differ by 0.05 e or more.", "A Bader charge is not an oxidation state: in a salt it's usually smaller, and in an alloy it also counts how the atoms share the space.", "Our own script averages the atoms' charges, and gives any maximum of the density on a bond between two like atoms of a non-metal or metalloid to those atoms.", "Electrons between the atoms, as in an electride, count as an atom's unless the density has a maximum there."], "structure": {"cell": {"a": 4.123, "b": 4.133, "c": 9.839}, "sites": [["Ca", "2a", 0, 0, 0], ["Cu", "2a", 0, 0, 0.388], ["Cu", "2b", 0, 0.5, 0.2407], ["Zn", "2b", 0, 0.5, 0.7518], ["Si", "2a", 0, 0, 0.6218]], "relaxed_in": "r²SCAN", "starting_structure": "a calculated one from the Alexandria database"}, "values": {"mean_charges_e": {"Ca": 1.41, "Cu": -0.43, "Zn": -0.06, "Si": -0.49}, "charges_of_unlike_sites_e": {"Cu1": -0.54, "Cu2": -0.31}, "mean_basin_volumes_Å3": {"Ca": 13.5, "Cu": 17.1, "Zn": 16.1, "Si": 20.0}}, "ground_state": {"method": "r²SCAN", "program": "our DFT code", "energy_above_hull_meV_per_atom": 71, "magnetic_order": "none"}, "run_times": {"this_property": ["Our DFT code, r²SCAN single point with Bader charges (5 atoms, 1,125 k-points): 35 s on 4 vCPUs (AMD EPYC)."]}}